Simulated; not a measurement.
{"formula": "Ba3WO6", "space_group": "C2/m", "property": "band gap under pressure", "method": {"name": "r²SCAN, from cells of slightly less and more volume with the shape and atoms relaxed, at 0 K", "program": "dft", "known_error": "In our tests of r²SCAN on nine mostly stiff crystals without moments, the gap's dE/d ln V was on average 1.0 eV from the measured one and its dE/dP 7 meV per GPa, though a soft crystal's error per GPa can be many times that."}, "notes": ["The slopes leave out spin–orbit coupling, which can change them.", "The remaining notes are on the crystal's structure and ground state.", "In a wide-gap oxide of Ti, V, Nb, Ta, Mo or W, the gap in r²SCAN is typically 0 to 15% below the measured edge of absorption, by our tests."], "structure": {"cell": {"a": 10.536, "b": 6.11, "c": 6.317, "beta": 123.55}, "sites": [["Ba", "2a", 0, 0, 0], ["Ba", "4i", 0.2435, 0, 0.7283], ["W", "2d", 0, 0.5, 0.5], ["O", "4i", 0.2951, 0, 0.1988], ["O", "8j", 0.0583, 0.2774, 0.3519]], "relaxed_in": "r²SCAN", "starting_structure": "a calculated one from the Alexandria database"}, "values": {"gap_slope_with_pressure_meV_per_GPa": 10.7, "gap_slope_with_log_volume_eV": -1.07, "least_direct_gap_slope_with_log_volume_eV": -2.07, "hydrostatic_bulk_modulus_GPa": 99.6}, "ground_state": {"method": "r²SCAN", "program": "dft", "energy_above_hull_meV_per_atom": 30, "band_gap_eV": 3.05, "band_gap_with_spin_orbit_eV": 3.03, "magnetic_order": "none"}, "notes_on_the_results": {"notes": ["With 2% less and more volume (steps of 0.02 in ln V), and the shape and atoms relaxed, the pressure changes by +2.09 and −1.90 GPa, which is a bulk modulus of 99.6 GPa. Each 1% of volume changes a by 0.33%, b by 0.40% and c by 0.21%, and the angles too.", "The r²SCAN gap changes by +21 meV when squeezed and by −22 meV when stretched, so dE/d ln V is −1.07 eV and dE/dP is 10.7 meV per GPa.", "The least direct gap changes by +41 meV when squeezed and by −42 meV when stretched, so its dE/d ln V is −2.07 eV and its dE/dP is 20.8 meV per GPa.", "The remaining notes are on the crystal's structure and ground state.", "The crystal lies 30 meV per atom above another structure of this formula, one built by analogy with a form of Sr₃WO₆, in space group P1."]}, "run_times": {"this_property": ["r²SCAN relaxation in a fixed cell, 9 runs (10 atoms, 6×6×6 k-mesh): from 5 s (1 step) to 14 s (5 steps) on 16 vCPUs (AMD EPYC), summing to 75 s.", "r²SCAN single point with band energies, 3 runs (10 atoms, bands at 73 k-points): from 7 s to 13 s (both of those: 48 k-points) on 4 vCPUs (AMD EPYC), summing to 28 s.", "Together these used 22 vCPU-minutes."]}}